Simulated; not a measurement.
{"material": "amorphous SiO₂/largely crystalline HfO₂ with an oxide layer of 75% Sr and 25% Te", "family": "dipole layers between amorphous silica and largely crystalline hafnia", "design": {"dopant": "Te", "codopant": "Sr", "share": 75}, "added_cations_1e14_per_cm2": {"Sr": 5.44, "Te": 1.81}, "method": "Learned potentials made this structure. NEP89 quenched the two films, and PET-MAD relaxed them, and then, with every mass set to 25 u, melted the middle of the stack at 5000 K, held it at 3200 K for 4.5 ps, cooled it to 1400 K in 9 ps and then to 100 K, and relaxed it. r²SCAN at 500 eV (PAW, Γ point, dipole correction) then relaxed it for up to 12 steps, towards 0.12 eV/Å. Atoms tagged 0 stayed where the potentials put them, and those tagged 2 moved as one body. The undoped stacks' and crystalline oxides' values were calculated beforehand in the DFT code, with the same PAW files. A threshold shift is the vacuum step of a blank, which is the same stack with a layer of HfO₂, less this stack's.", "check_against_measurements": "This method missed its check: for six elements, differences between mean shifts were 0.32 V off, where 0.25 was allowed and predicting no change gives 0.44. That supports a large change's direction, and not its size. The other quantities are unchecked. Measured with Sr alone, in other stacks: the most negative of five caps of unknown dose (Kirsch et al., Applied Physics Letters, 2008), whose shifts were 0.25 to 0.6 V in size (Sivasubramani et al., VLSI Symposium 2007). No measured shift was compared for Te.", "limits": "There is no silicon channel, gate metal or fixed charge, and the layer was put at the interface by hand. The potentials have no explicit long-range electrostatics. PET-MAD's energies favour large dipoles more than r²SCAN's do, so it probably exaggerates differences between layers. The slab's free faces can set its gap. The melt's height is fixed by an assumed volume for each oxide, which the added thickness mostly repeats.", "note": "This is one small glass. Its step scatters from glass to glass by 0.6 to 1.2 V, depending on the layer, so only the mean of many is a prediction. A state's shares are as the DFT code divides it among the atoms, and another division would give other shares.", "zero_of_the_shifts": "The blank only adds HfO₂ to HfO₂, which should shift nothing, yet its vacuum step lies 0.26 ± 0.05 V from that of the stack with no layer, for an unknown cause. So the zero of these shifts is unsure by about that much, and those from the blank were mostly more negative than the measured ones.", "threshold_shift_of_all_cells_V": {"mean": -1.175, "standard_error": 0.09, "cells": 128, "mean_from_the_stack_with_no_layer": -0.911}, "r2SCAN": {"vacuum_step_hafnia_less_silica_eV": -0.848, "slab_gap_eV": 3.429, "highest_filled_state_shares": {"O": 0.93, "Si": 0.01, "Hf": 0.03, "Te": 0.01, "Sr": 0.02}, "lowest_empty_state_shares": {"O": 0.47, "Si": 0.01, "Hf": 0.05, "Te": 0.46, "Sr": 0.01}, "threshold_shift_V": -0.77, "largest_force_left_eV_per_angstrom": 0.11, "dopants": {"Sr": {"effective_coordination_number": 4.48, "oxygen_bond_angstrom": 2.515, "share_of_its_oxygens_on_Si": 0.55, "share_of_its_oxygens_on_Hf": 0.45}, "Te": {"effective_coordination_number": 2.94, "oxygen_bond_angstrom": 1.912, "share_of_its_oxygens_on_Si": 0.17, "share_of_its_oxygens_on_Hf": 0.33}}, "Si_O_Si_bridges": 42, "oxygens_on_one_Si": 12, "O_O_bonds": 0}, "structure_from_the_learned_potentials": {"cell_angstrom": [10.5, 10.5, 30.0], "elements": "O O O O O O Si Si O Si Si O Si Si O O O Si O O O O O Si O Si O O O O O O Si O O Si Si Si O Si O O O O Si O O O Si O O Si Si Si O Si O O O Si O Si O O O Si O O O Si O O O Hf O Hf O O Hf O O O O O Hf Hf O O O O O O Hf O Hf O O O O Hf O O O O O O Hf Hf Hf Hf O O Hf O O O Hf Hf O O O Hf O O O Hf Hf Hf O Hf O O O Hf Hf O O Hf O O O O O Hf O O Te Sr O Sr O Sr Sr O Sr O O O O O Te Sr", "tags": "010010110101110000001111100001100101110110010101000011100010001111111111211221122212122212112112111122211112121122222122212122222121121112112111111111111111111111", "positions_angstrom": [[6.141, 8.973, 7.68], [10.123, 5.576, 11.203], [9.391, 1.949, 9.44], [10.166, 5.298, 6.634], [0.972, 7.62, 10.174], [6.963, 2.756, 8.793], [8.345, 3.22, 9.558], [5.065, 8.446, 16.564], [1.742, 6.793, 5.862], [4.115, 8.705, 10.861], [8.683, 5.002, 7.24], [1.208, 0.822, 11.719], [9.405, 4.36, 12.05], [1.425, 2.362, 12.178], [5.403, 3.307, 6.835], [3.148, 7.397, 8.039], [1.824, 9.548, 8.363], [3.17, 6.574, 6.634], [3.683, 3.306, 8.813], [4.172, 9.455, 9.429], [5.484, 8.905, 11.755], [8.842, 0.349, 11.517], [8.077, 8.436, 12.092], [3.168, 3.974, 10.241], [4.059, 7.114, 10.535], [0.199, 6.823, 6.384], [8.494, 9.266, 6.956], [4.538, 7.1, 5.906], [6.724, 8.22, 5.385], [2.634, 2.853, 11.237], [1.931, 2.39, 13.727], [7.877, 6.436, 7.019], [0.592, 8.653, 8.95], [2.015, 5.106, 10.008], [10.077, 9.801, 9.434], [9.033, 0.417, 9.916], [1.541, 9.915, 12.435], [5.064, 5.377, 17.293], [7.638, 0.006, 9.194], [6.647, 7.678, 12.069], [5.107, 5.436, 18.969], [3.407, 5.007, 6.886], [8.854, 4.558, 8.814], [1.836, 6.232, 12.37], [5.357, 8.448, 6.323], [6.412, 1.267, 16.343], [4.016, 9.436, 6.665], [3.961, 1.322, 15.024], [8.147, 7.855, 6.174], [7.968, 3.675, 6.555], [6.979, 1.038, 6.847], [7.304, 10.127, 7.668], [2.374, 1.158, 14.742], [5.162, 5.947, 10.223], [6.556, 4.818, 17.004], [4.506, 4.257, 7.801], [0.11, 7.644, 7.786], [5.345, 5.358, 8.715], [6.289, 6.945, 13.414], [3.329, 9.028, 8.114], [9.567, 7.525, 5.406], [6.842, 2.643, 7.183], [8.196, 3.662, 11.112], [8.486, 10.22, 14.064], [2.774, 9.156, 11.672], [9.01, 9.669, 12.656], [4.503, 4.648, 10.988], [10.166, 9.054, 17.113], [6.537, 6.563, 10.826], [1.111, 6.162, 10.913], [0.107, 9.171, 12.633], [2.174, 10.218, 13.906], [10.397, 3.548, 24.613], [3.304, 9.204, 19.347], [10.393, 7.803, 20.655], [10.395, 10.239, 23.088], [5.146, 9.121, 22.801], [6.86, 5.229, 20.897], [5.141, 6.735, 20.583], [5.145, 6.399, 22.601], [5.146, 3.869, 22.791], [6.894, 3.55, 24.611], [10.388, 2.542, 20.557], [8.645, 9.124, 22.795], [5.214, 1.459, 20.545], [6.895, 4.988, 23.082], [10.398, 6.355, 24.553], [10.393, 1.106, 24.565], [6.918, 2.574, 20.665], [1.645, 9.119, 22.796], [1.696, 5.33, 19.0], [3.432, 5.224, 20.939], [1.645, 7.647, 24.185], [3.494, 0.014, 20.916], [3.276, 4.043, 19.235], [8.646, 3.874, 22.799], [8.633, 0.073, 18.888], [10.358, 0.032, 20.9], [10.313, 4.614, 17.082], [6.946, 9.189, 19.211], [5.153, 1.148, 22.604], [8.646, 6.401, 22.599], [3.392, 8.795, 24.615], [6.862, 0.007, 20.902], [3.432, 2.514, 20.604], [1.636, 0.038, 18.988], [7.02, 4.03, 19.174], [1.646, 2.4, 24.19], [8.661, 6.668, 20.529], [5.145, 7.648, 24.188], [1.961, 6.733, 15.073], [1.686, 8.043, 18.866], [10.398, 4.986, 23.082], [3.396, 6.352, 24.557], [1.65, 6.396, 22.599], [10.394, 8.796, 24.612], [3.395, 10.233, 23.087], [10.387, 9.22, 19.11], [6.895, 6.356, 24.556], [6.896, 8.797, 24.614], [8.647, 1.154, 22.604], [1.594, 1.44, 20.418], [1.647, 3.867, 22.795], [8.586, 7.989, 18.92], [3.397, 3.546, 24.612], [3.396, 4.985, 23.082], [8.645, 7.651, 24.184], [5.147, 2.402, 24.186], [3.398, 1.104, 24.556], [8.688, 1.419, 20.421], [1.642, 1.147, 22.607], [6.934, 7.784, 20.788], [5.346, 0.299, 18.839], [6.896, 10.239, 23.089], [10.411, 4.089, 18.979], [8.609, 2.824, 18.773], [10.38, 5.264, 20.881], [8.646, 2.401, 24.19], [5.12, 8.224, 19.214], [1.67, 2.844, 18.794], [6.9, 1.106, 24.564], [3.773, 4.393, 17.139], [8.584, 5.374, 18.974], [1.596, 6.658, 20.488], [3.848, 4.984, 14.078], [8.735, 4.715, 13.43], [3.23, 6.692, 13.691], [5.916, 10.419, 14.072], [1.344, 1.107, 15.946], [1.742, 4.277, 15.741], [4.747, 8.765, 15.034], [6.341, 4.673, 13.634], [1.777, 8.928, 16.15], [5.236, 2.816, 18.734], [8.741, 6.553, 16.845], [0.091, 3.217, 12.104], [3.319, 7.753, 20.82], [3.856, 9.334, 17.314], [4.765, 6.83, 16.698], [6.565, 8.811, 17.108], [4.8, 1.379, 17.224], [9.138, 0.596, 16.407]]}, "structure_after_r2SCAN": {"cell_angstrom": [10.5, 10.5, 30.0], "elements": "O O O O O O Si Si O Si Si O Si Si O O O Si O O O O O Si O Si O O O O O O Si O O Si Si Si O Si O O O O Si O O O Si O O Si Si Si O Si O O O Si O Si O O O Si O O O Si O O O Hf O Hf O O Hf O O O O O Hf Hf O O O O O O Hf O Hf O O O O Hf O O O O O O Hf Hf Hf Hf O O Hf O O O Hf Hf O O O Hf O O O Hf Hf Hf O Hf O O O Hf Hf O O Hf O O O O O Hf O O Te Sr O Sr O Sr Sr O Sr O O O O O Te Sr", "tags": "010010110101110000001111100001100101110110010101000011100010001111111111211221122212122212112112111122211112121122222122212122222121121112112111111111111111111111", "positions_angstrom": [[6.141, 8.973, 7.68], [10.114, 5.544, 11.221], [9.391, 1.949, 9.44], [10.166, 5.298, 6.634], [0.957, 7.596, 10.162], [6.963, 2.756, 8.793], [8.346, 3.22, 9.565], [5.141, 8.103, 16.476], [1.742, 6.793, 5.862], [4.134, 8.663, 10.842], [8.683, 5.002, 7.24], [1.216, 0.771, 11.682], [9.418, 4.317, 12.068], [1.428, 2.305, 12.162], [5.403, 3.307, 6.835], [3.148, 7.397, 8.039], [1.824, 9.548, 8.363], [3.17, 6.574, 6.634], [3.683, 3.306, 8.813], [4.172, 9.455, 9.429], [5.502, 8.825, 11.745], [8.849, 0.333, 11.517], [8.107, 8.388, 11.968], [3.138, 3.962, 10.229], [4.062, 7.086, 10.498], [0.199, 6.823, 6.384], [8.494, 9.266, 6.956], [4.538, 7.1, 5.906], [6.724, 8.22, 5.385], [2.61, 2.824, 11.209], [1.953, 2.291, 13.708], [7.877, 6.436, 7.019], [0.592, 8.653, 8.95], [1.976, 5.079, 9.967], [10.077, 9.801, 9.434], [9.034, 0.417, 9.918], [1.542, 9.85, 12.375], [5.17, 5.023, 17.17], [7.638, 0.006, 9.194], [6.696, 7.598, 12.024], [5.291, 5.044, 18.835], [3.407, 5.007, 6.886], [8.854, 4.558, 8.814], [1.852, 6.162, 12.337], [5.357, 8.448, 6.323], [6.458, 0.925, 16.291], [4.016, 9.436, 6.665], [4.002, 1.151, 14.938], [8.147, 7.855, 6.174], [7.968, 3.675, 6.555], [6.979, 1.038, 6.847], [7.304, 10.127, 7.668], [2.411, 1.034, 14.694], [5.155, 5.909, 10.228], [6.63, 4.474, 16.735], [4.506, 4.257, 7.801], [0.11, 7.644, 7.786], [5.345, 5.358, 8.715], [6.418, 6.864, 13.382], [3.329, 9.028, 8.114], [9.567, 7.525, 5.406], [6.842, 2.643, 7.183], [8.211, 3.64, 11.121], [8.5, 10.077, 14.025], [2.778, 9.101, 11.62], [9.023, 9.598, 12.595], [4.458, 4.634, 10.975], [10.24, 8.749, 17.035], [6.545, 6.516, 10.781], [1.096, 6.132, 10.898], [0.112, 9.103, 12.553], [2.173, 10.114, 13.845], [10.502, 3.123, 24.511], [3.39, 8.789, 19.276], [10.479, 7.39, 20.58], [10.5, 9.813, 22.985], [5.25, 8.695, 22.698], [6.972, 4.81, 20.796], [5.247, 6.324, 20.486], [5.249, 5.973, 22.499], [5.251, 3.443, 22.689], [6.998, 3.124, 24.508], [10.48, 2.132, 20.458], [8.75, 8.698, 22.692], [5.319, 1.055, 20.473], [7.0, 4.562, 22.979], [10.502, 5.929, 24.45], [10.498, 0.68, 24.462], [7.021, 2.182, 20.539], [1.749, 8.693, 22.694], [1.817, 4.951, 18.879], [3.563, 4.807, 20.817], [1.749, 7.221, 24.082], [3.593, -0.39, 20.826], [3.371, 3.654, 19.123], [8.751, 3.448, 22.696], [8.7, -0.317, 18.809], [10.459, -0.378, 20.792], [10.433, 4.285, 16.997], [7.043, 8.783, 19.121], [5.258, 0.722, 22.501], [8.75, 5.976, 22.496], [3.497, 8.369, 24.512], [6.953, -0.4, 20.814], [3.557, 2.11, 20.478], [1.746, -0.346, 18.877], [7.137, 3.634, 19.07], [1.75, 1.974, 24.087], [8.755, 6.255, 20.427], [5.249, 7.222, 24.085], [2.037, 6.654, 14.998], [1.755, 7.654, 18.795], [10.502, 4.56, 22.979], [3.5, 5.926, 24.454], [1.754, 5.97, 22.496], [10.498, 8.37, 24.509], [3.5, 9.807, 22.984], [10.474, 8.826, 19.036], [6.999, 5.93, 24.453], [7.0, 8.371, 24.511], [8.751, 0.728, 22.501], [1.702, 1.039, 20.319], [1.752, 3.441, 22.692], [8.695, 7.597, 18.828], [3.501, 3.121, 24.509], [3.501, 4.559, 22.979], [8.749, 7.226, 24.081], [5.252, 1.976, 24.083], [3.502, 0.679, 24.454], [8.786, 1.018, 20.332], [1.746, 0.721, 22.504], [7.041, 7.373, 20.691], [5.436, -0.076, 18.749], [7.0, 9.813, 22.986], [10.517, 3.691, 18.872], [8.722, 2.42, 18.643], [10.481, 4.844, 20.755], [8.75, 1.975, 24.088], [5.214, 7.827, 19.148], [1.767, 2.458, 18.732], [7.004, 0.681, 24.461], [3.879, 4.036, 17.042], [8.661, 4.983, 18.845], [1.687, 6.258, 20.389], [3.912, 4.922, 14.012], [8.789, 4.644, 13.478], [3.282, 6.615, 13.61], [5.94, 10.248, 14.029], [1.406, 0.938, 15.916], [1.872, 4.175, 15.637], [4.799, 8.509, 14.971], [6.438, 4.633, 14.004], [1.854, 8.832, 16.095], [5.346, 2.435, 18.589], [8.948, 6.255, 16.733], [0.098, 3.17, 12.113], [3.414, 7.334, 20.736], [3.941, 8.938, 17.273], [4.853, 6.479, 16.582], [6.642, 8.435, 17.036], [4.868, 1.028, 17.194], [9.161, 0.339, 16.375]]}, "run_times": ["melt and quench of 2 cells with the learned potential PET-MAD, 64 runs (162 atoms): 2,706 to 5,179 s each on 4 vCPUs (AMD EPYC, Intel Xeon).", "r²SCAN relaxation, 128 runs (162 atoms): 121 to 1,333 s each on 16 vCPUs (AMD EPYC, Intel Xeon).", "HSE06 single point, 4 runs (162 atoms): 609 to 1,243 s each on 16 vCPUs (AMD EPYC, Intel Xeon)."]}